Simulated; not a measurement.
{"formula": "K2PuSnS4", "space_group": "P2/m", "property": "orbital make-up of the electronic states", "method": {"name": "r²SCAN+rVV10, with Löwdin's projections of the states", "program": "our DFT code", "known_error": "In our tests on 61 crystals, our DFT code and VASP agreed within 0.05 eV on a centre and 1 point on a share nine times in ten, but another choice of orbitals often changes a share by 10 to 60% of itself, and typically moves a centre by 0.1 eV, or by 0.3 for an early metal's d and 0.7 for a metal's p."}, "notes": ["Our DFT code projects the states on free atoms' orbitals, made orthogonal by Löwdin's method, and our own script averages over energy, so counts and shares are approximate.", "A shell's centre is the mean energy of the middle 80% of its filled states, over all its element's atoms, and its marks are the means around their 10% and 90% points. Its count includes its share of the bonds, so a formally empty shell has one too.", "Energies are from the valence-band top, and states are counted down to −12 eV, or −17 for K 3p, Pu 6d, Sn 5s, Sn 5p and S 3p. A shell may have gaps between its marks, so its centre is a mean and needn't be a level. Weight in a distant band can pull a mark far out, and the centre too.", "In reality the 5f states of Pu are much changed by spin–orbit coupling and by correlation, which are left out, so their figures are only a rough guide.", "The shares of the highest filled and the lowest empty state are means over any states that are degenerate with them. Those within 0.3 eV can differ, since a flatter band nearby can outweigh that state.", "The rest of the states lies in shells that aren't named, such as most elements' outer s, or in no orbital, as between the atoms. Most metals' empty p shells aren't projected on, so their neighbours' counts and shares take in part of that weight.", "The d shell of Pu is wide enough to take in part of the neighbours' states, so its weight in the filled states can be too high.", "These states are calculated without spin–orbit coupling, which would split Sn 5p.", "The remaining notes are on the crystal's structure and ground state.", "A partly filled 5f shell has several states in r²SCAN, and a calculation can end in one that is up to 0.1 eV per atom above the lowest, with another gap and another ranking of the magnetic orders.", "r²SCAN puts the filled 5f levels of plutonium too high and the empty ones too low, so the real gap may be much wider than r²SCAN's.", "r²SCAN+rVV10 can choose the wrong magnetic order, or give one to a crystal that really has none."], "caution": "The crystal's structure or ground state is in some doubt; see the notes after the results.", "structure": {"cell": {"a": 7.19, "b": 4.1, "c": 7.513, "beta": 107.93}, "sites": [["K", "1a", 0, 0, 0], ["K", "1e", 0.5, 0.5, 0], ["Pu", "1f", 0, 0.5, 0.5], ["Sn", "1g", 0.5, 0, 0.5], ["S", "2m", 0.2263, 0, 0.703], ["S", "2n", 0.2506, 0.5, 0.2968]], "relaxed_in": "r²SCAN+rVV10", "starting_structure": "a calculated one from the Alexandria database"}, "values": {"filled_shells": {"K 3p": {"electrons_per_atom": 6.0, "centre_eV": -13.96, "lower_mark_eV": -14.2, "upper_mark_eV": -13.5}, "Pu 6d": {"electrons_per_atom": 2.3, "centre_eV": null, "lower_mark_eV": null, "upper_mark_eV": -1.5}, "Pu 5f": {"electrons_per_atom": 5.1, "centre_eV": -1.55, "lower_mark_eV": -2.6, "upper_mark_eV": -0.6}, "Sn 5s": {"electrons_per_atom": 1.8, "centre_eV": -5.12, "lower_mark_eV": -8.9, "upper_mark_eV": -0.2}, "Sn 5p": {"electrons_per_atom": 1.6, "centre_eV": null, "lower_mark_eV": null, "upper_mark_eV": -2.6}, "S 3p": {"electrons_per_atom": 4.7, "centre_eV": -2.67, "lower_mark_eV": -4.2, "upper_mark_eV": -1.4}}, "shares_within_0.3_eV_of_the_valence_band_top_percent": {"S 3p": 34, "Pu 5f": 34, "Sn 5s": 22, "Pu 6d": 6, "the rest": 4}, "shares_within_0.3_eV_of_the_conduction_band_bottom_percent": {"Pu 5f": 70, "S 3p": 21, "Sn 5s": 5, "Pu 6d": 2, "Sn 5p": 1, "the rest": 2}, "shares_of_the_highest_filled_state_percent": {"Pu 5f": 66, "S 3p": 19, "Sn 5s": 11, "the rest": 4}, "shares_of_the_lowest_empty_state_percent": {"Pu 5f": 86, "S 3p": 10, "the rest": 3}}, "ground_state": {"method": "r²SCAN+rVV10", "program": "our DFT code", "energy_above_hull_meV_per_atom": 39, "magnetic_order": "antiferromagnetic"}, "notes_on_the_results": {"notes": ["Part of Pu 6d lies far down, among the s bands, which pull its lower mark down to −12.6 eV, and can pull its centre too, which comes out at −5.16 eV, so neither is given as a value.", "Part of Sn 5p lies far down, among the s bands, which pull its lower mark down to −12.4 eV, and can pull its centre too, which comes out at −4.72 eV, so neither is given as a value.", "The highest energy at which K 3p holds most of the states is −13.69 eV, and the next band begins 0.30 eV above that.", "The remaining notes are on the crystal's structure and ground state.", "The ground state's moments on plutonium are the spins alone, without the orbital moments that spin–orbit coupling brings. The real moments on plutonium, and their order, may be quite different, or they may vanish."]}, "run_times": {"this_property": ["Our DFT code, r²SCAN+rVV10 single point with density of states (16 atoms, 5×5×5 k-mesh, 10×10×10 k-mesh for the density of states, spin-polarised): 5.8 min on 16 vCPUs (Intel Xeon)."]}}